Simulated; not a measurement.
{"formula": "C4H6LiN3O6", "space_group": "P-1", "property": "band gap", "method": {"name": "HSE06, without phonons or spin–orbit coupling, but for the values that name the coupling", "program": "dft", "known_error": "In our tests on crystals of molecules or rare-gas atoms, HSE06's gap was 2 to 4.6 eV narrower than our G₀W₀'s and 3.8 narrower than one measured band gap, though 0.3 above one edge of absorption."}, "notes": ["Coordinates of k are in the reciprocal axes of the conventional cell."], "values": {"band_gap_eV": 5.02, "gap_type": "indirect", "valence_top_at": "zone-boundary point k = (0.5, 0, 0.5)", "conduction_bottom_at": "zone-boundary point k = (0, 0.5, 0.5)", "least_direct_gap_eV": 5.14, "least_direct_gap_at": "zone-boundary point k = (0, 0.5, 0.5)", "band_gap_with_spin_orbit_eV": 5.02}, "structure": {"cell": {"a": 5.003, "b": 7.746, "c": 10.006, "alpha": 67.61, "beta": 77.72, "gamma": 87.35}, "sites": [["Li", "2i", 0.0117, 0.1694, 0.0146], ["C", "2i", -0.0031, 0.7398, 0.7256], ["C", "2i", 0.0817, 0.7054, 0.4691], ["C", "2i", 0.1223, 0.6715, 0.6193], ["C", "2i", 0.2294, 0.1348, 0.2673], ["O", "2i", 0.1241, 0.2025, 0.5686], ["O", "2i", 0.2148, 0.0752, 0.8616], ["O", "2i", 0.2314, 0.6964, 0.1101], ["O", "2i", 0.2529, 0.6421, 0.3906], ["O", "2i", 0.2935, 0.0918, 0.1588], ["O", "2i", 0.3567, 0.0729, 0.3772], ["N", "2i", 0.1208, 0.6697, 0.8418], ["N", "2i", 0.3143, 0.5618, 0.6804], ["N", "2i", 0.3119, 0.5607, 0.8148], ["H", "2i", 0.1882, 0.1268, 0.76], ["H", "2i", 0.2312, 0.6926, 0.209], ["H", "2i", 0.273, 0.1241, 0.4579], ["H", "2i", 0.3862, 0.6248, 0.089], ["H", "2i", 0.4017, 0.0303, 0.8554], ["H", "2i", 0.4565, 0.4864, 0.6363]], "relaxed_in": "r²SCAN+rVV10", "starting_structure": "a measured one from the Crystallography Open Database"}, "ground_state": {"method": "r²SCAN+rVV10", "program": "dft", "energy_above_hull_meV_per_atom": 149, "band_gap_eV": 3.92, "magnetic_order": "none"}, "notes_on_the_results": {"notes": ["Spin–orbit coupling doesn't change the gap in r²SCAN on this structure, and so is taken not to change HSE06's.", "The remaining notes are on the crystal's structure and ground state.", "Its volume ends 8% smaller than in the measured structure from which it began. The calculation leaves out thermal and zero-point expansion."]}, "run_times": {"this_property": ["HSE06 single point with band energies (40 atoms, 16 k-points, bands at 5 k-points): 16 s on 16 vCPUs (AMD EPYC).", "r²SCAN single point, 2 runs (40 atoms): 7 s (30 k-points) and 15 s (120 k-points) on 16 vCPUs.", "r²SCAN single point with band energies, 3 runs (40 atoms, 30 k-points): from 11 s (bands at 30 k-points) to 17 s (bands at 113 k-points) on 16 vCPUs (AMD EPYC), summing to 42 s.", "r²SCAN+SOC single point with band energies (40 atoms, 30 k-points, with a search for the band edges over many further k-points): 23 s on 16 vCPUs (AMD EPYC).", "Together these used 27 vCPU-minutes.", "Of these, the runs added for a study of the band edges with spin–orbit coupling (methods run: r²SCAN, r²SCAN+SOC) used 23 vCPU-minutes.", "A calculation may also rest on runs that weren't added for it."]}}